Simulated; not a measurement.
{"material": "amorphous SiO₂/largely crystalline HfO₂ with an oxide layer of 50% Ge and 50% Lu", "family": "dipole layers between amorphous silica and largely crystalline hafnia", "design": {"dopant": "Ge", "codopant": "Lu", "share": 50}, "added_cations_1e14_per_cm2": {"Ge": 3.63, "Lu": 3.63}, "method": "Learned potentials made this structure. NEP89 quenched the two films, and PET-MAD relaxed them, and then, with every mass set to 25 u, melted the middle of the stack at 5000 K, held it at 3200 K for 4.5 ps, cooled it to 1400 K in 9 ps and then to 100 K, and relaxed it. r²SCAN at 500 eV (PAW, Γ point, dipole correction) then relaxed it for up to 12 steps, towards 0.12 eV/Å. Atoms tagged 0 stayed where the potentials put them, and those tagged 2 moved as one body. The undoped stacks' and crystalline oxides' values were calculated beforehand in the DFT code, with the same PAW files. A threshold shift is the vacuum step of a blank, which is the same stack with a layer of HfO₂, less this stack's.", "check_against_measurements": "This method missed its check: for six elements, differences between mean shifts were 0.32 V off, where 0.25 was allowed and predicting no change gives 0.44. That supports a large change's direction, and not its size. The other quantities are unchecked. No measured shift was compared for Ge. No measured shift was compared for Lu.", "limits": "There is no silicon channel, gate metal or fixed charge, and the layer was put at the interface by hand. The potentials have no explicit long-range electrostatics. PET-MAD's energies favour large dipoles more than r²SCAN's do, so it probably exaggerates differences between layers. The slab's free faces can set its gap. The melt's height is fixed by an assumed volume for each oxide, which the added thickness mostly repeats.", "note": "This is one small glass. Its step scatters from glass to glass by 0.6 to 1.2 V, depending on the layer, so only the mean of many is a prediction. A state's shares are as the DFT code divides it among the atoms, and another division would give other shares.", "zero_of_the_shifts": "The blank only adds HfO₂ to HfO₂, which should shift nothing, yet its vacuum step lies 0.26 ± 0.05 V from that of the stack with no layer, for an unknown cause. So the zero of these shifts is unsure by about that much, and those from the blank were mostly more negative than the measured ones. This layer's mean shift is negative from the blank and positive from the stack with no layer, so the calculation doesn't show which way it moves a threshold.", "threshold_shift_of_all_cells_V": {"mean": -0.124, "standard_error": 0.075, "cells": 124, "mean_from_the_stack_with_no_layer": 0.142}, "r2SCAN": {"vacuum_step_hafnia_less_silica_eV": -1.941, "slab_gap_eV": 3.922, "highest_filled_state_shares": {"O": 0.88, "Si": 0.03, "Hf": 0.0, "Ge": 0.0, "Lu": 0.09}, "lowest_empty_state_shares": {"O": 0.55, "Si": 0.01, "Hf": 0.17, "Ge": 0.25, "Lu": 0.01}, "threshold_shift_V": 0.239, "largest_force_left_eV_per_angstrom": 0.1, "dopants": {"Ge": {"effective_coordination_number": 3.97, "oxygen_bond_angstrom": 1.764, "share_of_its_oxygens_on_Si": 0.15, "share_of_its_oxygens_on_Hf": 0.46}, "Lu": {"effective_coordination_number": 5.17, "oxygen_bond_angstrom": 2.194, "share_of_its_oxygens_on_Si": 0.53, "share_of_its_oxygens_on_Hf": 0.41}}, "Si_O_Si_bridges": 43, "oxygens_on_one_Si": 10, "O_O_bonds": 0}, "structure_from_the_learned_potentials": {"cell_angstrom": [10.5, 10.5, 29.0], "elements": "O O O O O Si Si Si Si O Si Si O O O O O O O O Si Si O O Si Si O O O O Si O O Si Si O O Si O O Si Si Si Si O Si O O O O O O Si Si O O O Si O O O O O Si O O O O O Si O O Hf O Hf Hf Hf Hf O O O O O O O O O O O Hf O O O O O O O O O O O O O O Hf Hf Hf O O O O O Hf Hf Hf O O O O O Hf Hf Hf Hf Hf Hf O Hf O Hf Hf O O O O O Hf Hf O O Hf O O O O Ge Lu O O O O O Ge O O O O Lu O Lu O Ge Lu Ge O O", "tags": "0110100111100100111001010110001111000011111110111000011100000000001110012211112111212112212221211212122112122121212112121221222211221111212221121111111111111111111111", "positions_angstrom": [[1.5, 6.109, 8.622], [10.302, 2.391, 10.974], [0.444, 10.31, 11.456], [9.453, 1.032, 5.295], [8.744, 8.451, 10.813], [4.208, 8.184, 6.3], [9.647, 2.476, 6.09], [8.469, 6.797, 10.792], [9.978, 9.452, 10.43], [4.079, 9.399, 10.752], [7.194, 4.429, 9.62], [3.072, 6.487, 8.488], [7.533, 4.379, 7.991], [8.227, 3.686, 10.647], [8.498, 3.562, 5.676], [2.8, 2.696, 7.614], [2.002, 1.368, 9.838], [9.595, 3.899, 13.064], [5.659, 7.67, 11.948], [9.347, 2.106, 7.653], [7.524, 4.675, 6.405], [9.051, 2.966, 11.847], [7.769, 8.031, 7.733], [8.264, 1.674, 12.569], [6.704, 9.218, 7.763], [0.226, 7.039, 8.958], [6.058, 3.184, 12.598], [3.265, 4.152, 5.53], [8.193, 6.123, 6.02], [9.105, 8.671, 5.493], [4.169, 7.824, 11.206], [3.318, 10.469, 13.099], [9.251, 0.24, 9.733], [5.565, 2.516, 11.228], [9.963, 10.041, 5.806], [0.976, 9.902, 5.287], [5.645, 8.907, 6.578], [2.952, 1.328, 8.478], [6.007, 0.964, 10.793], [1.695, 1.926, 12.514], [5.822, 7.626, 13.593], [3.308, 6.405, 13.752], [0.989, 1.332, 11.121], [3.264, 1.534, 12.84], [9.778, 6.231, 9.969], [2.338, 2.895, 6.057], [10.061, 1.306, 14.486], [3.751, 6.828, 9.975], [7.228, 6.03, 10.004], [3.351, 7.867, 7.653], [0.69, 3.065, 5.925], [9.98, 10.101, 7.428], [4.397, 5.188, 6.168], [5.139, 10.366, 9.945], [6.01, 9.213, 9.218], [9.869, 10.026, 16.586], [5.934, 4.643, 5.965], [2.359, 10.478, 5.902], [3.961, 5.355, 7.736], [3.424, 9.337, 5.48], [2.252, 0.192, 7.534], [2.692, 1.472, 5.307], [4.458, 0.77, 8.742], [8.807, 7.499, 6.626], [10.143, 7.243, 7.49], [4.354, 6.725, 5.553], [0.528, 8.505, 9.607], [5.82, 3.572, 9.972], [3.978, 2.199, 11.546], [9.003, 0.622, 8.21], [7.481, 0.161, 7.78], [3.137, 7.403, 12.451], [3.925, 5.059, 23.285], [5.075, 3.308, 23.709], [7.895, 8.36, 19.493], [3.198, 1.877, 16.223], [0.519, 5.43, 19.554], [0.28, 10.403, 18.365], [10.324, 3.318, 23.713], [1.432, 10.37, 20.076], [1.66, 3.192, 16.078], [1.323, 3.425, 19.836], [2.632, 3.316, 23.66], [3.695, 2.295, 14.222], [5.395, 5.059, 21.895], [9.192, 9.935, 19.509], [1.445, 8.759, 17.926], [5.394, 8.561, 21.893], [10.321, 10.317, 23.708], [3.187, 9.365, 14.748], [7.879, 10.315, 23.659], [7.921, 8.565, 21.701], [5.396, 1.562, 21.89], [9.504, 3.679, 16.258], [2.63, 10.312, 23.656], [6.631, 1.365, 18.114], [1.581, 6.992, 20.1], [2.674, 1.568, 21.701], [4.329, 8.33, 18.438], [2.672, 8.566, 21.696], [7.075, 4.328, 17.681], [5.072, 10.311, 23.706], [5.069, 6.809, 23.708], [3.91, 10.421, 19.728], [5.164, 10.093, 18.104], [1.26, 10.317, 22.183], [2.877, 1.758, 19.642], [7.923, 5.063, 21.704], [10.32, 6.814, 23.709], [2.911, 4.857, 13.644], [7.878, 6.818, 23.659], [9.22, 6.719, 19.434], [6.513, 3.312, 22.184], [7.988, 1.265, 19.553], [1.263, 3.318, 22.185], [9.204, 7.446, 15.925], [6.688, 6.781, 19.995], [7.924, 1.567, 21.702], [6.7, 10.089, 19.951], [7.882, 3.315, 23.66], [5.466, 3.046, 18.282], [3.922, 8.56, 23.282], [9.173, 8.564, 23.287], [7.803, 5.081, 19.549], [6.509, 6.811, 22.184], [9.176, 5.064, 23.288], [2.628, 6.816, 23.652], [3.928, 1.561, 23.284], [0.929, 5.326, 17.681], [0.352, 3.208, 17.697], [6.511, 10.313, 22.183], [0.144, 8.566, 21.897], [4.144, 3.294, 19.693], [9.586, 1.689, 18.409], [7.176, 8.861, 17.421], [4.151, 1.511, 17.985], [9.176, 1.566, 23.288], [2.726, 8.679, 19.529], [0.146, 1.57, 21.897], [2.674, 5.061, 21.699], [1.258, 6.815, 22.18], [1.636, 1.501, 17.948], [7.163, 4.767, 14.966], [0.144, 5.065, 21.895], [6.92, 3.224, 20.013], [7.946, 8.654, 15.788], [8.848, 5.888, 14.183], [2.832, 7.251, 15.059], [7.208, 7.559, 14.455], [7.309, 2.13, 15.395], [8.41, 6.389, 12.306], [4.981, 6.209, 13.927], [7.791, 3.68, 16.15], [5.021, 8.805, 14.266], [7.934, 10.026, 14.64], [4.716, 3.395, 16.397], [1.93, 0.516, 15.395], [0.846, 7.115, 16.154], [0.407, 5.698, 14.682], [5.164, 4.009, 14.275], [9.466, 4.154, 19.128], [0.317, 10.371, 15.158], [1.028, 3.802, 14.113], [8.3, 1.207, 14.254], [4.179, 10.303, 16.283], [0.979, 8.858, 14.623]]}, "structure_after_r2SCAN": {"cell_angstrom": [10.5, 10.5, 29.0], "elements": "O O O O O Si Si Si Si O Si Si O O O O O O O O Si Si O O Si Si O O O O Si O O Si Si O O Si O O Si Si Si Si O Si O O O O O O Si Si O O O Si O O O O O Si O O O O O Si O O Hf O Hf Hf Hf Hf O O O O O O O O O O O Hf O O O O O O O O O O O O O O Hf Hf Hf O O O O O Hf Hf Hf O O O O O Hf Hf Hf Hf Hf Hf O Hf O Hf Hf O O O O O Hf Hf O O Hf O O O O Ge Lu O O O O O Ge O O O O Lu O Lu O Ge Lu Ge O O", "tags": "0110100111100100111001010110001111000011111110111000011100000000001110012211112111212112212221211212122112122121212112121221222211221111212221121111111111111111111111", "positions_angstrom": [[1.5, 6.109, 8.622], [10.346, 2.439, 10.875], [0.425, 10.335, 11.46], [9.453, 1.032, 5.295], [8.725, 8.471, 10.771], [4.208, 8.184, 6.3], [9.647, 2.476, 6.09], [8.43, 6.826, 10.717], [9.975, 9.462, 10.423], [4.05, 9.407, 10.671], [7.182, 4.463, 9.58], [3.072, 6.487, 8.488], [7.533, 4.379, 7.991], [8.252, 3.732, 10.559], [8.498, 3.562, 5.676], [2.8, 2.696, 7.614], [2.006, 1.335, 9.82], [9.62, 3.935, 12.943], [5.716, 7.711, 11.814], [9.347, 2.106, 7.653], [7.524, 4.675, 6.405], [9.083, 3.004, 11.729], [7.769, 8.031, 7.733], [8.304, 1.695, 12.395], [6.704, 9.218, 7.763], [0.229, 7.046, 8.952], [6.116, 3.16, 12.477], [3.265, 4.152, 5.53], [8.193, 6.123, 6.02], [9.105, 8.671, 5.493], [4.206, 7.851, 11.128], [3.4, 10.51, 12.929], [9.259, 0.258, 9.732], [5.597, 2.508, 11.12], [9.963, 10.041, 5.806], [0.976, 9.902, 5.287], [5.645, 8.907, 6.578], [2.952, 1.328, 8.478], [6.031, 0.943, 10.758], [1.737, 1.964, 12.428], [5.925, 7.667, 13.45], [3.405, 6.451, 13.659], [0.984, 1.34, 11.075], [3.318, 1.572, 12.684], [9.753, 6.242, 9.94], [2.338, 2.895, 6.057], [10.168, 1.332, 14.246], [3.76, 6.808, 9.961], [7.184, 6.066, 9.933], [3.351, 7.867, 7.653], [0.69, 3.065, 5.925], [9.98, 10.101, 7.428], [4.397, 5.188, 6.168], [5.146, 10.359, 9.914], [6.019, 9.195, 9.215], [9.977, 10.078, 16.33], [5.934, 4.643, 5.965], [2.359, 10.478, 5.902], [3.961, 5.355, 7.736], [3.424, 9.337, 5.48], [2.252, 0.192, 7.534], [2.692, 1.472, 5.307], [4.458, 0.77, 8.742], [8.807, 7.499, 6.626], [10.143, 7.243, 7.49], [4.354, 6.725, 5.553], [0.532, 8.507, 9.617], [5.833, 3.571, 9.883], [3.997, 2.252, 11.387], [9.003, 0.622, 8.21], [7.481, 0.161, 7.78], [3.192, 7.482, 12.4], [4.079, 5.14, 23.004], [5.229, 3.389, 23.428], [8.044, 8.44, 19.225], [3.308, 1.92, 16.013], [0.661, 5.505, 19.287], [0.416, 10.479, 18.081], [10.479, 3.399, 23.432], [1.561, 10.437, 19.798], [1.769, 3.246, 15.839], [1.45, 3.485, 19.582], [2.787, 3.397, 23.379], [3.798, 2.327, 14.042], [5.549, 5.14, 21.615], [9.329, 10.024, 19.223], [1.591, 8.841, 17.643], [5.548, 8.642, 21.612], [10.475, 10.398, 23.427], [3.299, 9.397, 14.564], [8.033, 10.396, 23.378], [8.075, 8.646, 21.421], [5.55, 1.644, 21.61], [9.624, 3.782, 15.986], [2.784, 10.394, 23.375], [6.758, 1.455, 17.868], [1.726, 7.068, 19.818], [2.828, 1.649, 21.42], [4.482, 8.391, 18.181], [2.826, 8.648, 21.415], [7.213, 4.386, 17.428], [5.226, 10.392, 23.425], [5.224, 6.89, 23.427], [4.039, 10.484, 19.47], [5.3, 10.168, 17.864], [1.414, 10.399, 21.902], [3.005, 1.833, 19.377], [8.077, 5.145, 21.423], [10.475, 6.895, 23.428], [3.029, 4.902, 13.515], [8.032, 6.899, 23.378], [9.368, 6.804, 19.162], [6.667, 3.393, 21.903], [8.121, 1.343, 19.274], [1.417, 3.399, 21.904], [9.311, 7.483, 15.782], [6.841, 6.866, 19.725], [8.079, 1.648, 21.422], [6.843, 10.173, 19.691], [8.036, 3.396, 23.38], [5.578, 3.138, 18.048], [4.077, 8.642, 23.001], [9.327, 8.645, 23.006], [7.944, 5.165, 19.263], [6.663, 6.892, 21.903], [9.33, 5.145, 23.007], [2.782, 6.897, 23.371], [4.082, 1.642, 23.003], [1.078, 5.387, 17.424], [0.471, 3.276, 17.432], [6.665, 10.394, 21.902], [0.298, 8.648, 21.616], [4.259, 3.374, 19.462], [9.707, 1.77, 18.119], [7.292, 8.949, 17.204], [4.292, 1.59, 17.763], [9.33, 1.648, 23.007], [2.868, 8.742, 19.248], [0.3, 1.651, 21.616], [2.828, 5.142, 21.418], [1.412, 6.896, 21.9], [1.762, 1.575, 17.697], [7.236, 4.747, 14.745], [0.298, 5.146, 21.614], [7.053, 3.31, 19.753], [8.061, 8.696, 15.583], [8.934, 5.904, 14.052], [2.968, 7.286, 14.981], [7.287, 7.568, 14.342], [7.464, 2.085, 15.266], [8.328, 6.399, 12.219], [5.072, 6.27, 13.8], [7.902, 3.679, 15.915], [5.141, 8.869, 14.105], [8.066, 10.012, 14.377], [4.805, 3.47, 16.187], [2.032, 0.534, 15.212], [0.96, 7.162, 15.952], [0.535, 5.785, 14.443], [5.216, 4.073, 14.098], [9.602, 4.24, 18.856], [0.432, 10.393, 14.893], [1.104, 3.863, 13.906], [8.406, 1.205, 14.059], [4.292, 10.388, 16.066], [1.092, 8.874, 14.381]]}, "run_times": ["melt and quench of 2 cells with the learned potential PET-MAD, 64 runs (166 atoms): 2,081 to 5,269 s each on 4 vCPUs (AMD EPYC, Intel Xeon).", "r²SCAN relaxation, 128 runs (166 atoms): 111 to 739 s each on 16 vCPUs (AMD EPYC, Intel Xeon).", "HSE06 single point, 4 runs (166 atoms): 415 to 2,049 s each on 16 vCPUs (AMD EPYC, Intel Xeon)."]}